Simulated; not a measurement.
{"what": "Modifying a surface, as before an etch: O replaced by 2 F, on α-cristobalite SiO₂(101) with 4.9 F per nm²", "coverage": "2 exchanges in the cell, which is 1.2 per nm², or 1/2 for each (1×1) cell of the unreconstructed face", "series": "The coverage changes, through 1, 2, 3, 4 and 6 in the cell.", "method": "Plane-wave PAW DFT in our DFT code, with a smooth cutoff centred on 570 eV, a Γ-centred 2×2 mesh, a dipole correction, and Gaussian smearing of 0.02 eV, extrapolated to zero. Slabs and gases were relaxed in r²SCAN+rVV10. RPBE, rev-vdW-DF2 and HSE06 are single points on the r²SCAN+rVV10 structures and lattice, and of those only rev-vdW-DF2 has dispersion. The cell keeps the untreated lattice, so a modified layer can be strained. Energies have no zero-point, thermal or spin–orbit terms, and none is a barrier. Each slab's energy had a search for lower electronic states, spin-polarised ones included (a lighter one in HSE06). Each gas is the lowest of a few shapes, in each functional's own lowest spin, which needn't be the measured ground state.", "starting_surface": "F₈H₈O₅₆Si₃₂, over 163.2 Å². The slab was cut from the bulk crystal, with two sheets of tetrahedra. Its lowest layers are held at the bulk's places, and their cut bonds are capped with H. Its top was annealed with the learned potential PET-MAD-S 1.6, and r²SCAN+rVV10 then chose among several forms.", "search": "Basin hopping with short anneals, on the learned potentials PET-MAD-XS and PET-MAD-S (1.6), which have no spin, tried 5,059 structures, with the added atoms on the surface, in its bonds and beneath it. From the lowest, 200 more were tried on another learned potential. The surface's own atoms could move, but none was added or lost beyond the exchange, which fixes only the net composition. A structure didn't count if a molecule had come off, if two like added atoms had bonded, if one lay among the held atoms, or if it stood over 6 Å above the starting top. DFT calculated 20 of them and relaxed 14, with PET-MAD-S choosing the optimiser's steps. The lowest in this cell needn't be the real surface's form, nor one that it can reach.", "known_errors": "This surface's values haven't been checked against measurements. On elemental metals, r²SCAN+rVV10 overbound 14 measured adatoms by a mean 12% of their bonds (0.41 eV), and RPBE erred by 5%. Against nine measured enthalpies of reactions among main-group gases, the bare electronic energies were off by a mean 2% (0.16 eV) in r²SCAN+rVV10, 8% in RPBE, 5% in rev-vdW-DF2 and 2% in HSE06. Against four of tungsten's fluorides, which also lack spin–orbit coupling, r²SCAN+rVV10 overbound by a mean 7% (0.9 eV). Removal energies haven't been checked against measurements, and aren't etch rates. They can jump by several eV between coverages, with how well the hole heals. Of about 1,600 whose remaining atoms another calculation also reached, a fifth were over 10% lower with the rest in its lowest known form. RPBE's removal energies can be far below the others'. In one test each on Si, TiN and HfO₂, relaxing the slabs in RPBE at its own volume raised them by 1, 5 and 19% (up to 0.65 eV), which closed under a fifth of that difference. A second search, twice as hard and from another seed, ended over 0.05 eV a cell above or below the first in 3 of 78 plain overlayers, and in 33 of 76 rebuilt layers. Those 33 differed by a median 3% of the mean reaction energy (0.04 eV), and four by over 10%. On the same structures and one k-point, VASP differed from our DFT code by a mean 0.7% in both 173 reaction energies (0.01 eV) and 100 removal energies (0.03 eV). Lower structures can still have been missed. A rebuilt layer's shift of levels depends on the structure that its search ended in, which all the methods share. In 76 such layers a second search moved it by a mean 22% (0.24 eV) in r²SCAN+rVV10, and by up to 2 eV, with a change of sign. It moved 78 plain overlayers' shifts by a mean 4%, and seven of those by 0.05 to 0.5 eV.", "lowest_structure_in_r²SCAN+rVV10": "Back bonds broken in the cell, besides those of the atoms that were exchanged: 0. Added atoms that lie beneath a neighbour: 0. Added atoms that lie within the surface, under atoms that they aren't bonded to: 2. Atoms other than H, N, O, S and halogens that lie over 1.2 Å from the starting places that they best match: 1 Si (up to 1.3 Å).", "reaction_energies_eV (negative is downhill)": [{"reaction": "O(surface) + 2 HF(g) → 2 F(surface) + H₂O(g)", "mean_from_the_starting_surface": {"r²SCAN+rVV10": -0.87, "RPBE": -0.67, "rev-vdW-DF2": -0.75, "HSE06": -0.7}, "methods_on_its_sign": "they agree", "mean_from_1_to_2_in_the_cell": {"r²SCAN+rVV10": -0.9, "RPBE": -0.71, "rev-vdW-DF2": -0.79, "HSE06": -0.74}}, {"reaction": "O(surface) + F₂(g) → 2 F(surface) + 1/2 O₂(g)", "mean_from_the_starting_surface": {"r²SCAN+rVV10": -4.01, "RPBE": -3.71, "rev-vdW-DF2": -3.74, "HSE06": -3.9}, "methods_on_its_sign": "they agree"}], "taking_off_an_atom": {"about": "The energy to take one atom of the surface into the gas, alone or with ligands from within 5 Å. PET-MAD-S ranked up to 12 unlike atoms that have enough within that reach, mostly with only their own and the nearest others, and DFT relaxed what the easiest of those left behind. That had no further search, so each value is an upper bound on its reaction's energy in this cell. A lone atom was taken from a modified site. Bonds and moves are net changes, since a like atom can drop into the hole. Only these products were tried.", "from_this_surface": [{"leaves_as": "SiF₄(g)", "its_unpaired_electrons_in_r²SCAN+rVV10": 0, "energy_eV": {"r²SCAN+rVV10": 2.33, "RPBE": 1.28, "rev-vdW-DF2": 1.99, "HSE06": 1.8}, "methods_on_the_sign": "they agree", "bonds_cut": {"Si–O": 2, "Si–F": 2}, "net_bonds_gained_by_the_rest": {"Si–O": 2}, "its_ligands": "It had 2 of its 4 ligands, and took 2 from other atoms.", "atoms_tried": 12, "largest_move_of_the_rest_Å": 1.86}]}, "the_modified_layer": {"about": "All in r²SCAN+rVV10, as means over each group. For the surface's own atoms, two numbers are the values before and after the modification. Bonds are judged by distance. A back bond joins two of the starting surface's atoms, other than H and terminal groups, and counts as broken once it's 25% longer or another atom has gone into it. ICOHP (more negative for a stronger covalent bond, and not a bond energy) and the bond order ICOBI come from our DFT code's own, still provisional projection, and compare only between bonds of the same elements. Bader's charges are left out where their basins are in doubt. Löwdin's depend on the projection, and show only trends.", "added_atoms": [{"atoms": "4 F, bonded to 1 Si", "height_over_those_Å": 0.63, "Bader_charge_e": -0.86, "Löwdin_charge_e": -0.47, "F–Si": {"length_Å": 1.574, "ICOHP_eV": -9.1, "ICOBI": 0.67}}], "lowest_and_highest_added_atom_over_the_starting_top_Å": [-2.82, 0.37], "mean_distance_to_the_nearest_like_added_atom_Å": {"F": 4.54}, "the_surface's_atoms": [{"atoms": "4 Si, bonded to 1 F of the added atoms", "rise_Å": 0.34, "Bader_charge_e": [3.37, 3.38], "change_of_Löwdin_charge_e": 0.07, "back_bonds_an_atom": {"before": 3.5, "kept": 2.5, "lost_in_the_exchange": 1.0}, "kept_back_bonds": {"to": "O", "length_Å": [1.612, 1.603], "ICOHP_eV": [-9.09, -9.24], "ICOBI": [0.759, 0.77]}}], "broken_back_bonds_in_the_cell": 0}, "levels_eV": {"about": "The edges are the highest filled and lowest empty levels on the mesh, from the vacuum over the top face. The whole slab's are often states of its untreated back, so the upper half's take only levels with a third or more of their weight above about the starting slab's middle, and can jump by 1 eV or more as a level crosses that share. They are a thin slab's, which may be surface states, and aren't the bulk's ionisation energy or electron affinity.", "edges": {"r²SCAN+rVV10": {"before": {"whole_slab": [-9.39, -2.32], "upper_half": [-9.39, -2.32]}, "after": {"whole_slab": [-9.46, -2.37], "upper_half": [-9.51, -2.37]}}, "HSE06": {"before": {"whole_slab": [-10.29, -2.06], "upper_half": [-10.31, -2.06]}, "after": {"whole_slab": [-10.35, -2.1], "upper_half": [-10.41, -2.1]}}}, "rise_of_the_vacuum_level_over_the_held_atoms'_potential": {"r²SCAN+rVV10": 0.06, "RPBE": 0.06, "rev-vdW-DF2": 0.06, "HSE06": 0.06}}, "other_structures": {"others_that_r²SCAN+rVV10_relaxed_to_within_0.01_to_0.2_eV_a_cell": 1, "some_with_other_sites_or_bonds (which needn't be the next lowest)": [{"r²SCAN+rVV10_energy_above_this_one_eV_a_cell": 0.29, "added_atoms": "4 F bonded to 1 Si. Broken bonds of the surface's own: 1. New ones: 1."}]}, "structure": {"about": "Relaxed in r²SCAN+rVV10, in Cartesian Å, and without its 36 deepest atoms.", "cell": [[12.857, 0.0, 0.0], [-2.052, 12.692, 0.0], [0.0, 0.0, 28.0]], "added": ["F -0.70 7.84 10.60", "F 3.03 5.02 10.52", "F 3.62 1.57 7.58", "F -0.26 4.67 7.41"], "others": ["F 3.03 2.49 10.26", "F 4.91 11.71 10.18", "F -0.56 5.35 10.15", "F 8.62 8.43 10.13", "F 12.51 1.53 9.89", "F 8.80 4.79 9.84", "F 1.34 11.08 9.82", "F 5.07 7.97 9.78", "Si 3.19 3.85 9.49", "Si -0.49 6.76 9.49", "O 4.66 3.92 8.86", "O 0.96 6.96 8.84", "O 8.46 0.62 8.84", "O 10.09 10.08 8.82", "Si 5.11 12.36 8.77", "Si 8.80 9.12 8.74", "O 11.19 6.93 8.42", "O 2.02 3.99 8.40", "O 7.47 9.97 8.40", "Si 12.48 1.04 8.40", "O 5.83 0.50 8.40", "Si 8.70 4.25 8.36", "Si 1.25 10.55 8.34", "Si 4.96 7.43 8.31", "O -1.58 12.38 8.26", "O 9.59 2.92 8.21", "O 2.16 9.24 8.18", "O 5.90 6.14 8.13", "O 7.17 3.88 8.02", "O 3.44 6.99 7.99", "O -0.27 10.15 7.98", "O 10.96 0.73 7.96", "Si -1.73 10.82 7.85", "Si 5.72 4.56 7.84", "Si 9.48 1.36 7.84", "Si 1.99 7.67 7.84", "O 5.30 11.20 7.65", "O 8.97 7.99 7.59", "O 0.29 2.17 7.47", "O 9.27 5.38 7.37", "O 1.80 11.71 7.36", "Si 10.04 6.80 7.31", "Si 4.65 0.41 7.31", "O 5.45 8.60 7.30", "Si 0.93 3.63 7.30", "Si 6.29 9.98 7.30", "O 8.91 1.14 6.34", "O 5.18 4.30 6.34", "O 10.58 10.66 6.33", "O 1.44 7.47 6.33", "O 1.56 3.80 5.84", "O 10.66 6.98 5.84", "O 5.26 0.64 5.83", "O 6.92 10.18 5.83", "O -0.77 12.19 4.87", "O 10.41 2.67 4.86", "O 2.95 9.02 4.86", "O 6.68 5.85 4.86", "Si 5.38 4.89 4.85", "Si 1.65 8.06 4.85", "Si 10.78 11.24 4.85", "Si 9.11 1.72 4.85", "O 9.48 12.10 4.41", "O 7.81 2.58 4.41", "O 0.35 8.92 4.41", "O 4.08 5.75 4.41"]}, "run_times": ["r²SCAN+rVV10 relaxation of the starting surface in our DFT code, with other functionals' single points (104 atoms): 578 s on 16 vCPUs (AMD EPYC).", "r²SCAN+rVV10 relaxations of a gas in our DFT code, with other functionals' single points, 5 runs (2 to 5 atoms): 69 to 1,851 s each on 8 vCPUs (AMD EPYC).", "relaxations with the treatment undone, on the learned potential PET-MAD-S (1.6): 127 s on 16 vCPUs (AMD EPYC).", "HSE06 single points in our DFT code, from r²SCAN+rVV10's states (104 atoms): 36 s on one H200.", "basin hopping on the learned potentials PET-MAD-XS and PET-MAD-S (1.6), 2 runs (106 atoms): 838 to 976 s each on 16 vCPUs (AMD EPYC, Intel Xeon).", "random changes to structures, with no calculation: 7 s on 4 vCPUs (Intel Xeon).", "relaxations with a learned potential, and not DFT (106 atoms): 26 s on one shared H100.", "r²SCAN+rVV10 relaxations of a coverage's candidates in our DFT code, with other functionals' single points (106 atoms): 2,346 s on 16 vCPUs (AMD EPYC).", "r²SCAN+rVV10 relaxations of the surfaces that products leave behind, in our DFT code, with other functionals' single points (101 atoms): 555 s on 16 vCPUs (AMD EPYC).", "HSE06 single points in our DFT code, from r²SCAN+rVV10's states (106 atoms): 2,173 s on 32 vCPUs (AMD EPYC 9755)."]}